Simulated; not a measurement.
{"formula": "Li3NbO4", "space_group": "P2/c", "property": "surface energy and band edges", "of": {"face": "(0 1 1)", "termination": "Li2O, with O at 0.13 Å beneath it as cut"}, "method": {"name": "r²SCAN on a slab, with HSE06 for the band edges that are marked so", "program": "dft", "known_error": "In our tests on ten faces, ionisation energies were on average 0.4 eV off in HSE06 and 0.8 in r²SCAN, and up to 1.1 and 1.7 too low (MgO), and seven faces' affinities 0.3 and 0.4 eV off on average, and up to 0.9 and 1.2; the surface energy is untested."}, "notes": ["The cut breaks 25.4 Li–O (2.06 to 2.19 Å) and 5.1 Nb–O (2.15 Å) bonds per nm², for the two new faces together.", "The slab is bare and stoichiometric. A learned potential (PET-OMat) chose its cut and starting positions, from which r²SCAN relaxed it, with its middle held. A reconstruction may have been missed.", "The remaining notes are on the crystal's structure and ground state.", "In a wide-gap oxide of Ti, V, Nb, Ta, Mo or W, the gap in r²SCAN is typically 0 to 15% below the measured edge of absorption, by our tests."], "structure": {"cell": {"a": 5.11, "b": 6.009, "c": 5.109, "beta": 108.78}, "sites": [["Li", "2e", 0, 0.0884, 0.25], ["Li", "2e", 0, 0.6283, 0.25], ["Li", "2f", 0.5, 0.8713, 0.25], ["Nb", "2f", 0.5, 0.3416, 0.25], ["O", "4g", 0.257, 0.136, 0.0172], ["O", "4g", 0.2749, 0.3901, 0.4976]], "relaxed_in": "r²SCAN", "starting_structure": "a calculated one from the Open Quantum Materials Database", "slab": {"atoms": 80, "thickness_A": 18.8, "surface_cell": {"a": 5.11, "b": 7.89, "gamma": 102.0}}}, "values": {"surface_energy_J_per_m2": 0.81, "ionisation_energy_eV": 6.61, "electron_affinity_eV": 2.21, "ionisation_energy_hse06_eV": 7.39, "electron_affinity_hse06_eV": 1.91, "gap_at_face_eV": 4.4, "tensile_surface_stress_averaged_over_directions_N_per_m": 0.0, "outer_atoms_move_out_from_slab_middle_A": {"Li": -0.07, "O": 0.1}}, "ground_state": {"method": "r²SCAN", "program": "dft", "energy_above_hull_meV_per_atom": 6, "magnetic_order": "none"}, "notes_on_the_results": {"notes": ["The remaining notes are on the crystal's structure and ground state.", "The crystal lies 6 meV per atom above another structure of this formula, a measured one (COD 2009724) in space group I-43m."]}, "run_times": {"this_property": ["The learned potential PET-OMat, first guess at the structure, which DFT may not use (16 atoms): 8 s on 4 vCPUs (Intel Xeon).", "The learned potential PET-OMat, screening and relaxations of candidate slabs, 3 runs (at most 128 atoms): from 60 s (1 face) to 7.7 min (15 faces) on 16 vCPUs, summing to 10 min.", "r²SCAN relaxation in a fixed cell, 6 runs (cell with vacuum): from 8 s (32 atoms, 16 k-points, 6 steps) to 24 s (80 atoms, 12 k-points, 6 steps) on 16 vCPUs (AMD EPYC), summing to 99 s.", "r²SCAN single point, 6 runs: from 12 s (32 atoms, 16 k-points, cell with vacuum) to 56 s (48 atoms, 6 k-points, cell with vacuum) on 4 vCPUs, summing to 2.6 min.", "r²SCAN single point, 6 runs (cell with vacuum): from 8 s (48 atoms, 16 k-points) to 18 s (80 atoms, 16 k-points) on 16 vCPUs (AMD EPYC), summing to 83 s.", "r²SCAN single point with band energies, 3 runs (cell with vacuum): from 19 s (48 atoms, 16 k-points, bands at 38 k-points) to 63 s (80 atoms, 12 k-points, bands at 29 k-points) on 16 vCPUs, summing to 1.9 min.", "r²SCAN single point with band energies, 2 runs (16 atoms, bands at 1 k-point): 10 s (45 k-points) and 12 s (48 k-points) on 4 vCPUs (Intel Xeon).", "HSE06 single point with band energies (16 atoms, 45 k-points, bands at 6 k-points): 17 s on 16 vCPUs (Intel Xeon).", "HSE06 single point, 3 runs (cell with vacuum): from 26 s (32 atoms, 9 k-points) to 30 s (48 atoms, 6 k-points) on 16 vCPUs, summing to 83 s.", "Together these used 4.7 vCPU-hours.", "These runs were for 3 cuts of its faces together."]}}